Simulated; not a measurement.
{"formula": "Cu3VTe3S", "space_group": "R3m", "property": "self-trapping of a carrier as a small polaron", "of": {"carrier": "electron"}, "method": {"name": "r²SCAN supercell at one k-point, searched from several distortions in PBEsol, with the carrier's self-interaction avoided by taking its energy from an orbital of the distorted, neutral cell and its forces from a run with a twentieth of it", "program": "VASP 6.6.1, with our DFT code for the permittivities", "known_error": "In 34 cases in oxides and halides, of which only three were free holes, it agreed with measurement on whether a carrier traps itself."}, "notes": ["A starting distortion around a single atom was calculated for V and Cu, and for no other element.", "The values leave out spin–orbit coupling.", "The remaining notes are on the crystal's structure and ground state.", "r²SCAN puts Cu's and Ag's filled d levels too high, so such a compound's gap is typically 0.6 to 1.1 eV too narrow, and can close."], "structure": {"cell": {"a": 8.055, "c": 10.308}, "sites": [["Cu", "9b", 0.1599, 0.8401, 0], ["V", "3a", 0, 0, 0.1677], ["Te", "9b", 0.1727, 0.8273, 0.2496], ["S", "3a", 0, 0, 0.9538]], "relaxed_in": "r²SCAN", "starting_structure": "a calculated one, made by putting other elements into a structure from the Materials Project or the Crystallography Open Database and relaxing it with the learned potential PET-OMat"}, "values": {"trapping_energy_eV": 0.0}, "ground_state": {"method": "r²SCAN", "program": "our DFT code", "energy_above_hull_meV_per_atom": 3, "magnetic_order": "none"}, "notes_on_the_results": {"notes": ["The supercell has 48 atoms, and its images lie 9.9 Å apart. In that cell, at one mean-value k-point, away from Γ, VASP relaxed two starting distortions with PBEsol, in which none bound the electron, and then the likeliest of them with r²SCAN. In r²SCAN, at that k-point, the undistorted cell's lowest empty orbital is 75% on V, 15% on Cu and 9% on Te, counting only what lies within spheres about the atoms, which would miss much of it if it is s-like.", "No self-trapped electron was found. From the likeliest starting structure it spread too far to count as localised in both functionals, even when the forces that it exerts on the atoms were artificially increased. So the trapping energy is given as 0. A large polaron, wider than the cell, isn't ruled out."]}, "run_times": {"this_property": ["Our DFT code, r²SCAN DFPT Γ-point phonons, permittivity and Born charges with their ground state (8 atoms, 112 k-points, 250-point k-mesh for the density and further k-points of its own for the field's response): 66 s on 16 vCPUs (AMD EPYC).", "pydefect, finite-size charge corrections: 3 s on 4 vCPUs (Intel Xeon)."]}}